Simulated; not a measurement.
{"formula": "Ba3Sr3Sb2N2", "space_group": "P6_3/mmc", "property": "a calculation that gave no result", "of": {"calculation": "the study of a defect in DD-RSH-CAM", "settings": {"put": "La", "on": "Ba"}}, "method": {"name": "the study of a defect in DD-RSH-CAM, for the crystal as relaxed in r²SCAN+rVV10", "program": "VASP 6.6.1"}, "notes": ["The remaining notes are on the crystal's structure and ground state.", "Without spin–orbit coupling, a narrow gap in r²SCAN+rVV10 of a compound of Sb, Te, Hg or Tl can be too wide as well as too narrow."], "structure": {"cell": {"a": 7.428, "c": 12.553}, "sites": [["Ba", "6h", 0.8277, 0.6554, 0.25], ["Sr", "6g", 0.5, 0, 0], ["Sb", "2a", 0, 0, 0], ["Sb", "2c", "1/3", "2/3", 0.25], ["N", "4f", "1/3", "2/3", 0.6147]], "relaxed_in": "r²SCAN+rVV10", "starting_structure": "a calculated one from the Materials Project"}, "ground_state": {"method": "r²SCAN+rVV10", "program": "our DFT code", "energy_above_hull_meV_per_atom": 12, "magnetic_order": "none"}, "notes_on_the_results": {"notes": ["Not enough of the hybrid's runs finished soundly to give an energy."]}, "run_times": {"this_calculation": ["Our DFT code, r²SCAN DFPT permittivity and Born charges with their ground state (20 atoms, 75 k-points, further k-points of its own for the field's response): 2.6 min on 16 vCPUs (AMD EPYC).", "Our DFT code, RPA@r²SCAN dielectric matrix at one q-point with its ground state (20 atoms, 4 k-points, 2,502 empty bands, 100 eV screening cutoff): 96 s on 16 vCPUs (AMD EPYC).", "Our DFT code, DD-RSH-CAM single point (20 atoms, 48 k-points): 2.5 min on 32 vCPUs (Intel Xeon).", "Our DFT code, DD-RSH-CAM's screened stand-in single point with band energies (20 atoms, 48 k-points, bands at 2 k-points): 2.3 min on 32 vCPUs (AMD EPYC).", "Our DFT code, r²SCAN single point, 2 runs (20 atoms): 14 s (18 k-points) and 14 s (75 k-points) on 4 vCPUs (Intel Xeon 6975P-C).", "Our DFT code, r²SCAN single point with band energies, 2 runs (20 atoms, 75 k-points): 14 s (bands at 3 k-points) and 87 s (bands at 48 k-points) on 4 vCPUs (Intel Xeon).", "Our DFT code, HSE06 single point with band energies (20 atoms, 48 k-points, bands at 2 k-points): 4.2 min on 32 vCPUs (Intel Xeon).", "Our DFT code, r²SCAN single point with band energies (20 atoms, 48 k-points, bands at 4 k-points): 29 s on 4 vCPUs (Intel Xeon).", "Our DFT code, r²SCAN DFPT Γ-point phonons, permittivity and Born charges with their ground state (20 atoms, 75 k-points, further k-points of its own for the field's response): 6.2 min on 16 vCPUs (Intel Xeon).", "pydefect, finite-size charge corrections, 9 runs: 2 to 3 s each on 4 vCPUs (AMD EPYC), summing to 23 s."]}}